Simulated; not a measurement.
{"formula": "MgZnSe2", "space_group": "Pmn2_1", "property": "point defect", "of": {"defect": "Al on Mg's site"}, "method": {"name": "r²SCAN+rVV10 supercell at one k-point, searched from several starting structures in PBEsol, corrected for its size, and set against HSE06's band edges", "program": "VASP 6.6.1, with our DFT code for the band edges and the permittivity, and pydefect 0.10.1 for the correction", "known_error": "Twenty donors' levels were 0.15 eV from measured ones on average, but the seven deeper than 0.1 eV were 0.4 off and the worst 1.4; formation energies were 0.5 eV off for Schottky and Frenkel pairs, nearly all in halides, and a like calculation of neutral oxygen vacancies was 0.8 eV off."}, "notes": ["Charges from +1 to −1 were calculated, in a supercell of 48 atoms whose images lie 10.0 Å apart. There, at one mean-value k-point, away from Γ, VASP relaxed twelve defect structures with PBEsol, and then, with r²SCAN+rVV10, the best at each charge that the defect held. A relaxation stops, often at its first step in the second functional, once it is predicted to gain under 4 meV more in the first or 8 meV in the second, and that gain is counted. One that runs out of steps may have up to 50 meV left. The size correction (after Kumagai and Oba) uses a static permittivity of 7.8 to 8.0 by axis.", "The remaining notes are on the crystal's structure and ground state.", "The gap in r²SCAN+rVV10 is typically 20 to 30% too narrow, by our tests."], "caution": "Some of these results are doubtful; see the notes after them.", "values": {"host_band_gap_eV": 2.98, "stable_charges": [1, 0], "transition_levels": [{"charges": "+1/0", "above_valence_band_eV": 2.94, "below_conduction_band_eV": 0.04, "kind": "shallow donor"}], "formation_energy_with_fermi_level_at_valence_band_top_eV": {"+1": -1.84, "0": 1.1, "-1": 4.64}, "formation_energy_with_fermi_level_in_mid_gap_eV": -0.35, "growth_for_these_energies": {"favours_the_defect": "most", "chemical_potentials_from_elements_at_0_K_eV": {"Al": -0.1, "Mg": -1.29}, "in_equilibrium_with": ["the phases into which the crystal would decompose, in its place", "elemental Zn", "solid MgSe from the Materials Project", "solid ZnSe from the Materials Project", "solid ZnAl₂Se₄ from the Materials Project"]}}, "structure": {"cell": {"a": 4.08, "b": 8.203, "c": 5.783}, "sites": [["Mg", "2a", 0, 0.1315, 0], ["Zn", "2a", 0, 0.6188, 0.004], ["Se", "2a", 0, 0.3832, 0.264], ["Se", "2a", 0, 0.8679, 0.2374]], "relaxed_in": "r²SCAN+rVV10", "starting_structure": "a calculated one from the Alexandria database"}, "ground_state": {"method": "r²SCAN+rVV10", "program": "our DFT code", "energy_above_hull_meV_per_atom": 25, "magnetic_order": "none"}, "notes_on_the_results": {"notes": ["Aligned by the mean electrostatic potential, HSE06's valence-band top lies 0.34 eV below r²SCAN+rVV10's, and its conduction-band bottom 0.16 eV above r²SCAN+rVV10's, whose gap is 2.48 eV with the supercell's settings. Unless it is said below, a deep level stays put while those edges move, so its depth changes by that edge's shift.", "The level (+1/0) is shallow: no deeper state of its electron was found by a search that began in PBEsol, and a hydrogen-like model with a calculated band mass of 0.18 free-electron masses binds it by roughly 0.039 eV. No negative state was found to be stable in the gap (though the crossing (+1/−1) lies only 0.26 eV inside the conduction band).", "At a charge of +1, it has 4 Se at 2.41 to 2.43 Å, where Mg had 4 Se at 2.55 Å.", "At a charge of −1 it or the atoms near it can rearrange, but the best such structure that was found misses being stable by 0.56 eV where it comes nearest: it has 3 Se at 2.53 Å, 2 Mg at 2.86 to 2.95 Å and 1 Zn at 3.01 Å, where Mg had 4 Se at 2.55 Å (of which 1 Se is now 3.73 Å away), and lies 1.4 Å off the site.", "These energies put the crystal 25 meV per atom above its competing phases of other formulas, which is within the functional's error, so it is taken as level with them, which narrows the chemical potentials' range or fixes them.", "With the Fermi level less than 1.84 eV above the valence-band top its energy is below zero, so it would form until it had pushed the Fermi level back.", "Only the nearest neighbours are listed, so longer bonds may be left out. HSE06 often makes so wide a gap too narrow, by a few tenths of an eV or, in the widest, by over 2 eV, so levels may lie further from one edge or both than is given, and one just inside the true gap may be missed. The edges' error also passes into the formation energies of charged states, and of those with a shallow or localised carrier.", "Another form of this crystal is 1 meV per atom lower, so this one may be unstable to a distortion that this supercell can't hold."]}, "run_times": {"this_property": ["Our DFT code, r²SCAN single point, 2 runs (8 atoms): 10 s (48 k-points) and 13 s (210 k-points) on 4 vCPUs.", "Our DFT code, r²SCAN single point with band energies, 3 runs (8 atoms): from 6 s (48 k-points, bands at 4 k-points) to 13 s (48 k-points, bands at 87 k-points) on 4 vCPUs (AMD EPYC), summing to 26 s.", "Our DFT code, HSE06 single point (8 atoms, 64 k-points): 44 s on 16 vCPUs (Intel Xeon).", "Our DFT code, r²SCAN DFPT Γ-point phonons, permittivity and Born charges with their ground state (8 atoms, 80 k-points, 350-point k-mesh for the density and further k-points of its own for the field's response): 2.2 min on 4 vCPUs (AMD EPYC 9R45).", "pydefect, finite-size charge corrections, 14 runs: 2 to 3 s each on 4 vCPUs, summing to 34 s.", "Its runs, timed or not, include those on the perfect crystal, and any on an element, but not those behind its hull of competing phases."]}}